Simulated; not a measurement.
{"formula": "Eu2MgIrO6", "space_group": "P2_1/c", "property": "Bader charges", "method": {"name": "r²SCAN, with Bader's analysis of the density", "program": "our DFT code", "known_error": "In our tests on over 100 crystals, our DFT code's and VASP's mean charges of an element differed by 0.01 e in the median, and by about 0.3 e at most, in perchlorates, where our DFT code's match a calculation with all the electrons."}, "notes": ["A Bader charge is not an oxidation state: in a salt it's usually smaller, and in an alloy it also counts how the atoms share the space.", "Our own script averages the atoms' charges, and gives any maximum of the density on a bond between two like atoms of a non-metal or metalloid to those atoms.", "Electrons between the atoms, as in an electride, count as an atom's unless the density has a maximum there.", "The values leave out spin–orbit coupling.", "The remaining notes are on the crystal's structure and ground state.", "r²SCAN can make the volume of a compound of divalent Eu 5% too small. It also binds trivalent Eu too weakly, by about 0.6 eV for each Eu atom beyond its usual error, in our test against measurement.", "The magnetic orders were compared without spin–orbit coupling, which is strong on Ir, and can change which is lowest.", "r²SCAN can give a metal moments that are too large, or that the real one lacks, and can choose the wrong order."], "caution": "The crystal's structure or ground state is in some doubt; see the notes after the results.", "structure": {"cell": {"a": 5.463, "b": 5.604, "c": 9.493, "beta": 125.15}, "sites": [["Eu", "4e", 0.2395, 0.049, 0.7491], ["Mg", "2a", 0, 0, 0], ["Ir", "2d", 0.5, 0, 0.5], ["O", "4e", 0.1605, 0.1965, 0.4563], ["O", "4e", 0.2604, 0.7055, 0.4549], ["O", "4e", 0.3402, 0.0242, 0.254]], "relaxed_in": "r²SCAN", "starting_structure": "a calculated one from the Materials Project"}, "values": {"mean_charges_e": {"Eu": 1.95, "Mg": 1.76, "Ir": 1.88, "O": -1.26}, "mean_basin_volumes_Å3": {"Eu": 15.2, "Mg": 4.4, "Ir": 11.3, "O": 12.1}}, "ground_state": {"method": "r²SCAN", "program": "our DFT code", "energy_above_hull_meV_per_atom": 0, "magnetic_order": "ferrimagnetic"}, "notes_on_the_results": {"notes": ["The remaining notes are on the crystal's structure and ground state.", "Its Eu has a moment of about 6 μB, which marks it as trivalent, or nearly so. The real trivalent ion has no moment in its ground state, since its orbital moment, which is left out here, cancels its spin. r²SCAN also puts its one empty majority-spin 4f level at or just above the Fermi level, which closes any real gap or makes it far too narrow.", "r²SCAN puts europium's filled 4f states too high, which often closes a gap, and then makes its magnetic order unreliable. In that functional the crystal's electrons nearly fill whole bands, so the real one may well be a semiconductor."]}, "run_times": {"this_property": ["Our DFT code, r²SCAN single point with Bader charges (20 atoms, 378 k-points, spin-polarised): 2.6 min on 16 vCPUs (AMD EPYC)."]}}